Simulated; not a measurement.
{"formula": "Hf8C4ON3", "space_group": "R-3m", "property": "optical response and colour of a metal", "method": {"name": "r²SCAN", "program": "dft", "known_error": "In our tests on 21 metals, its reflectance near 633 nm missed the measured one by 4 percentage points in the median, but by 19 to 28 in copper, TiN and AuAl₂, and in an earlier test by 38 in VN."}, "notes": ["The spectrum is that of independent particles, without local fields or spin–orbit coupling. The free electrons' damping isn't calculated, but taken as 0.1 eV. The transitions between bands are smeared by 0.1 eV, and their lifetimes, which would smooth peaks and dips, are left out.", "A reflectance is a flat surface's at normal incidence, and the colour is that of its mirror reflection in daylight. They and ε are means over polarisations. The film is free-standing and has that mean ε, and the sunlight is AM1.5G. The sphere is far smaller than the wavelength, and a value for a range is a mean over photon energy. The dip is the lowest clear local minimum from 390 to 750 nm, and its place is only rough.", "The lowest plasmon is taken as the first energy at which ε₁ rises through zero with an ε₂ under 2, or under 5 if that zero is sharp. The strongest peak of energy loss can lie far higher. Over 8 eV ε₁ often grazes zero, so the plasmon can be many eV wide, and another zero could have counted. Its energy hasn't been tested against measurement."], "values": {"unscreened_plasma_energy_of_free_electrons_eV": 5.41, "least_unscreened_plasma_energy_over_polarisations_eV": 4.83, "polarisation_of_plasmon_and_onset": "across c", "lowest_plasmon_eV": 20.38, "interband_onset_eV": null, "reflectance_percent": {"450 nm": 18, "550 nm": 54, "633 nm": 68, "650 nm": 70}, "permittivity_at_633_nm": {"ε1": -6.9, "ε2": 5.5}, "dip_in_reflectance": {"wavelength_nm": 440, "reflectance_percent": 17}, "interband_ε2": {"0.5 eV": 62, "0.75 eV": 27, "1 eV": 10, "1.25 eV": 12, "1.5 eV": 11, "2 eV": 4.9, "3 eV": 3.5, "5 eV": 5.7}, "plasmonic_quality_−ε1/ε2_at_633_nm": 1.3, "colour_CIELAB": {"L*": 78, "a*": 2, "b*": 43, "C*": 43}, "sunlight_absorbed_by_an_opaque_piece_percent": 35, "daylight_through_a_10_nm_film_percent": 62, "width_of_hyperbolic_range_eV": 0.0, "absorption_of_a_small_sphere_in_water_um2_per_um3": {"400 to 700 nm": 37, "700 to 1350 nm": 4.7}, "mean_interband_ε2_from_800_to_2500_nm": 21}, "structure": {"cell": {"a": 6.484, "c": 15.927}, "sites": [["Hf", "6c", 0, 0, 0.2515], ["Hf", "18h", 0.1633, 0.8367, 0.08], ["C", "3a", 0, 0, 0], ["C", "9e", 0.5, 0, 0], ["O", "3b", 0, 0, 0.5], ["N", "9d", 0.5, 0, 0.5]], "relaxed_in": "r²SCAN", "starting_structure": "a calculated one from the Alexandria database"}, "ground_state": {"method": "r²SCAN", "program": "dft", "energy_above_hull_meV_per_atom": 32, "magnetic_order": "none"}, "notes_on_the_results": {"notes": ["The free electrons' plasma energy is 5.41 eV (5.7 across c and 4.8 along c). The plasmon is given for light polarised across c, where the crystal conducts best. That polarisation's ε₁ first rises through zero at 2.59 eV, but with an ε₂ of 2.9 that is too damped to count as a plasmon. With such a loss a zero counts only if its width is under a fifth of its energy, and this one's width is 0.70 eV. The lowest zero that is sharp, or has little loss, is the plasmon at 20.38 eV.", "Up to 8 eV, the mean ε₂ of the transitions between bands has a local peak of 14 at 1.4 eV. For light polarised across c, the ε₂ of the transitions between bands is already over 1 at 0.3 eV, the lowest energy that is looked at, so no onset is given. A clear window, in which it stays under 1 just above the plasmon, is looked for only where the plasmon lies under 5 eV.", "At 633 nm, depending on the polarisation, it reflects 71% across c and 62% along c, a contrast of 10 points by the unrounded values.", "Between 0.5 and 5 eV, a small sphere of it in water absorbs with its most prominent peak at 2.33 eV, where its cross-section for each volume is 67 μm² per μm³ and ε is −2.7 + 3.1i. The sphere's plasmon needs ε₁ near −3.5 and a small ε₂.", "From 1.17 eV to 1.33 eV, ε₁ is negative for one polarisation and positive for another. But to count as hyperbolic it has to be larger in size than ε₂ in both, and no such range is 0.05 eV wide. Within that stretch it comes nearest at 1.24 eV, where ε is −29 + 9.7i across c and 4.8 + 19i along c."]}, "run_times": {"this_property": ["r²SCAN single point with independent-particle optics (16 atoms, 7×7×7 k-mesh, 227 bands, k·p interpolation between the k-points): 5.3 min on 4 vCPUs (Intel Xeon)."]}}